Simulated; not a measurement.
{"title": "Selective deposition: HfCp(NMe₂)₃ [(cyclopentadienyl)tris(dimethylamido)hafnium] on a layer of the inhibitor HCOOH [formic acid] on bare Cu(111)", "layer": {"each_molecule_binds_by": "HCOOH → CHO₂* + ½ H₂", "molecules_in_the_full_cell": 10, "molecules_per_nm2": 6.7, "note": "The layer is taken as given here, whether or not it would form and last at a process's temperature."}, "notation": "A star marks what is bound to the surface, and an inhibitor's group is written as its formula in square brackets.", "series": [{"series": "Selective deposition: HfCp(NMe₂)₃ [(cyclopentadienyl)tris(dimethylamido)hafnium] on a layer of HCOOH [formic acid] on each surface", "what_changes": "the surface"}, {"series": "Selective deposition: each precursor on a layer of HCOOH [formic acid] on bare Cu(111)", "what_changes": "the precursor"}, {"series": "Selective deposition: HfCp(NMe₂)₃ [(cyclopentadienyl)tris(dimethylamido)hafnium] on a layer of each inhibitor on bare Cu(111)", "what_changes": "the inhibitor"}], "method": {"slab": "The slab was cut from the bulk crystal, with 4 atomic layers. The lowest 2 are held at the bulk's places. Its pattern was then repeated in a wider cell. Learned potentials proposed the layer's packing. For this record DFT relaxed all but the 54 held atoms of the slab's 148 (Cu₁₀₈C₁₀H₁₀O₂₀), in a periodic cell of 13.08 by 13.08 Å at 120° (1.48 nm²) that is 30 Å high. Those atoms and that height are the full layer's.", "dft": "Plane-wave PAW DFT, with a cutoff of 540 eV (around which the plane waves fade out), a 2×2 mesh of k-points shifted from Γ by 0.5 and 0.5 of a step, Gaussian smearing of 0.2 eV and a dipole correction. Each gas is one molecule in a box, at the same cutoff. Structures were converged on r²SCAN+rVV10's own forces, to 0.05 eV/Å, or at worst 0.1, unless a doubt says otherwise, by our optimiser, in which a learned potential only chooses the next point. Each energy is then a single point with a search for lower electronic states, magnetic ones included. The values in optB88-vdW and rev-vdW-DF2 are such single points on r²SCAN+rVV10's structures, and not those methods' own minima or saddles.", "search": "The structures were proposed by the potential PET-MAD (PET-MAD-S 1.6, learned from r²SCAN without spin), with D3(BJ) added. For binding, the whole precursor was dropped on the layer from up to 30 starts, and the lowest were briefly annealed with the layer. A reaction's own start counts as bound too, unless the potential's way in to it has a hump that would hinder it. A lower start behind such a hump is noted, or listed as a reaction if it binds by over 1.8 eV. Each search's energies count from the lowest, in DFT, of a few forms of the layer alone, among them any lower one that it had itself made. These reactions were searched, unless a note says otherwise: the sort that is fastest on the clean face and up to two others, at the roomiest places that the layer leaves, and the likeliest of a few sorts of attack on the inhibitor. For each, the precursor was lowered into the layer from up to 30 starts, held with its bonds half made, and annealed. The lowest structures were climbed to saddles, or scanned along those bonds. Where the top was low, the precursor was also drawn back out by stages, to look for a higher point on its way in. DFT then converged the best path's top and its products, but didn't follow the path between them. A saddle has a negative curvature in DFT along the reacting bonds, and may have soft unstable motions besides. Where none was reached, the top is a structure that springs held, without the springs' energy, which can lie above or below the true saddle. Where the way in has a top too, the values are for the one whose free energy at 500 K is estimated to be higher, and each rate takes whichever is higher by its own method and temperature. One search or more was repeated with springs that keep the face's reacting atoms or the attacked inhibitor in place, as its first path had strayed. That can also bar a real path, such as one that pulls an atom out of the face. A second learned potential also annealed some of the best structures, and its structure is used where DFT found that clearly lower. A lower pose or path, or another reaction altogether, may exist.", "states": "All of these are r²SCAN+rVV10's, unless a key names another method. An atom's number is its place in the cell, and a bonded neighbour is any atom within about 1.3 times the sum of the covalent radii, which at a saddle can be a mere contact. Energies count from the surface before the step, with any arriving gas far away. Atoms' moments are Hirshfeld's. The dipole is the whole cell's, and is positive where its positive end is on top. The room above a site is the mean distance to the inhibitors' nearest heavy atom from points 1.5, 3 and 4.5 Å above it, each counted up to 6 Å. Positions are those of the precursor and the atoms that hold it, with the vacuum along +z.", "rates": "Rates are by transition-state theory, from each named method's energies on r²SCAN+rVV10's structures, with a value for each temperature. The spread is the range of the methods' logarithms. rev-vdW-DF2 and optB88-vdW are close kin, so their agreement shows little. Gases are ideal, with their translation, rigid rotation, symmetry number and spin. Estimated vibrations come from a rule of ours, which turns a gas's rigid motions into soft vibrations and is fitted to calculated ones, so their prefactors are only typical ones. On 919 calculated states, most of them outside that fit, it misses the free energy's thermal part by 12% on average (about 13-fold in a rate at 280 °C), and by far more with bulky ligands, so it's shifted to match a like calculated state where there is one. For a bulky precursor that is bonded or reacting on an insulator's layer, that shift instead comes from fits of ours to how tightly its structure is held, made on about 4,000 calculated states. With each face left out in turn, they miss those states' thermal part by 5% on average (about threefold in a rate at 250 °C). They're less sure in the most crowded states, and at a top that is no saddle. On a conductor's layer the same fits are used, and are less sure, since they were made on insulators. They're corrected there by half of their mean miss on the clean face, for that precursor or else for others. Every site is taken to cover 0.2 nm², to match the calculated one, to ignore its neighbours and to trap each molecule that strikes it while it's empty. Desorption follows from that by detailed balance. “At once” marks a constant over kT/h, about 10¹³ s⁻¹, where this theory fails and no spread is given. A reaction's rate is how fast an unreacted site is converted for good, if that were its only reaction. A product can fall back until its by-product leaves, or until a further step uses it up, which is assumed to take a second. Only the time that a site spends unreacted is counted, so a rate can exceed that step's. An H atom that splits off an arriving molecule on a metal is assumed not to return. The rate includes the wait for a molecule, so it can't exceed the collisions, and methods that all reach that limit may still differ on the barrier. Tunnelling, other conformers and a weakly bound molecule's free gliding are left out, so the spread isn't the whole error. These are single steps on an ideal face, and not rates of growth."}, "known_errors": ["This method's transition states missed our check against measurements: r²SCAN+rVV10 put 18 of 19, mostly of small molecules on silicon and metals, lower against the gas than experiments do, and was off by 0.38 eV on average (76% of their mean size, or 3.7 decades in a rate at 250 °C), and rev-vdW-DF2 by 0.30 eV (59%). A second check judged r²SCAN+rVV10's mean errors by pass marks that we fixed beforehand. Its measurements are mostly of small molecules, and its desorptions mostly of weakly bound ones, near 200 K. The 55 free-energy barriers to desorption from metals were 22% off, mostly too high, which passes, but is no better than guessing one value for all (rev-vdW-DF2 was 30% off, mostly too low, and misses). Without Au and Ag r²SCAN+rVV10's error is 32%, which would miss. The 31 on bare oxides and graphite were 18% off, which passes (rev-vdW-DF2 was 29% off, and misses). The 20 prefactors of desorption were 1.5 decades off, mostly too high, which only just passes, but is no better than guessing one value for all. The 16 free-energy barriers to a first reaction on metals were 26% off, mostly too low, which misses (rev-vdW-DF2 was 26% off, mostly too low, and misses). The 14 free-energy barriers to a layer's decomposition on metals were 51% off, mostly too high, which misses, and is no better than guessing one value for all (rev-vdW-DF2 was 50% off, and misses). The worst was four times too high, in a perfect layer that left its fragments no free site, and 3 more layers gave no value. The 10 chances that a precursor reacts at a collision were 4.2 decades off, too high in 8, which misses, and is no better than guessing one value for all (rev-vdW-DF2 was 4.0 decades off, too high in 8, and misses). About half of those references are our estimates from the dose that saturates a face, whereas the calculation is for its best site. The 12 chances that H₂ or CH₄ reacts at a collision with a metal were 1.6 decades off, too high in 12, which passes (rev-vdW-DF2 was 1.0 decades off, too high in 10, and passes). The 43 full layers' densities were 27% off, which misses. On metals the outcome was right for 42 of 43 molecules that react on heating, and 18 of 27 that leave whole, which misses. Another 5 of its slowest cases hadn't ended. No rate was checked for a precursor of Mo, Ru or Hf, on a native oxide, or for any precursor on a layer.", "The layer is one packing in a small periodic cell, on an ideal slab, and a missing molecule repeats in every cell. A real layer has a range of gaps, and boundaries and dirt, and can spread aside to make room. A co-reactant can also change it, as by hydrolysing a silane's remaining ligands. So these numbers don't say whether a real film grows. No barrier in a layer has been checked against a measurement.", "Forty cases on layers were searched again, from another seed and with twice the effort. In r²SCAN+rVV10, 76 bound states moved by 0.06 eV on average (5% of the binding), and three were lower by 0.2 to 0.9 eV. 126 reactions' tops moved by 0.15 eV (13% of their mean distance from the gas's level): 12 were lower by 0.2 to 1.3 eV, and 14 higher by 0.2 to 1.0. So the fastest rate at 250 °C moved over a hundredfold on 17 of 75 faces. Both searches share their potentials and their rules for sites, and can miss the same path.", "Outside the rates, energies are electronic ones, extrapolated to no smearing, with no zero-point, thermal or entropy terms and no spin–orbit coupling. They hold for this slab and coverage, and the slab's size wasn't varied for this case.", "These are calculated steps on ideal slabs, and no forecast of whether or where a film grows, even where the methods agree. A rule that we built on such steps called 22 of 50 published cases of selective deposition rightly (44%), where always saying “no selectivity” gets 25."], "on_the_full_layer": {"the_layer_alone": {"room_above_the_roomiest_site_Å": 2.0, "work_function_eV": 3.89, "dipole_e_Å": 0.85}, "binding": {"value": {"quantity": "adsorption energy of the whole precursor, which is negative where it binds", "eV": {"r²SCAN+rVV10": -0.95, "optB88-vdW": -1.15, "rev-vdW-DF2": -0.84}, "agreement": "The slab's 3 methods with dispersion agree on the sign, and span 0.31 eV, or 33% of r²SCAN+rVV10's value."}, "held_by": "no bond or hydrogen bond, going by distances", "shortest_distances_Å": {"its Hf to an inhibitor's H": 3.07}, "height_of_its_Hf_above_the_undisturbed_layer's_highest_heavy_atom_Å": 3.8, "bader_charge_of_the_bound_molecule_e": 0.04}, "reactions": [{"sort": "scission of one of its C–H bonds", "equation": "HfCp(NMe₂)₃ → C₁₁H₂₂HfN₃* + H*, by C–H scission", "outcome": "DFT converged a saddle.", "doubts": ["Some of these results are doubtful; see the notes after them."], "values": [{"quantity": "energy of the saddle, from the layer and the gas apart", "eV": {"r²SCAN+rVV10": -0.26, "optB88-vdW": -0.44, "rev-vdW-DF2": -0.12}, "agreement": "The slab's 3 methods with dispersion agree on the sign, and span 0.32 eV, or 123% of r²SCAN+rVV10's value."}, {"quantity": "barrier, from the bound precursor to the saddle", "eV": {"r²SCAN+rVV10": 0.68, "optB88-vdW": 0.71, "rev-vdW-DF2": 0.72}, "agreement": "The slab's 3 methods with dispersion span 0.04 eV, or 6% of r²SCAN+rVV10's value."}, {"quantity": "that top less the same reaction's on the clean face, each from its own reactants apart, in its own cell and at its own best site, which needn't be the same one", "eV": {"r²SCAN+rVV10": 0.38, "optB88-vdW": 0.1, "rev-vdW-DF2": 0.22}, "agreement": "The slab's 3 methods with dispersion agree on the sign, and span 0.28 eV, or 74% of r²SCAN+rVV10's value."}, {"quantity": "reaction energy with all the products on the surface, from the layer and the gas apart", "eV": {"r²SCAN+rVV10": -0.94, "optB88-vdW": -1.15, "rev-vdW-DF2": -0.83}, "agreement": "The slab's 3 methods with dispersion agree on the sign, and span 0.32 eV, or 34% of r²SCAN+rVV10's value."}], "states": [{"state": "the reaction's top", "energy_eV": -0.26, "lengths_Å": {"C171–H175": 1.47, "H175–Cu90": 2.58, "C171–Cu90": 3.34}, "height_of_its_Hf_above_the_undisturbed_layer's_highest_heavy_atom_Å": 3.0, "bonded_neighbours_Å": {"Cu90": "9 Cu at 2.44 to 2.55", "C171": "H176 1.09, H177 1.09, N170 1.34", "H175": "Cu86 1.82"}, "bader_charges_e": {"Cu90": 0.07, "C171": 0.52, "H175": -0.14}, "work_function_eV": 3.97, "dipole_e_Å": 0.79}, {"state": "the products on the surface", "energy_eV": -0.94, "lengths_Å": {"C171–H175": 3.75, "H175–Cu90": 1.69, "C171–Cu90": 4.99}, "height_of_its_Hf_above_the_undisturbed_layer's_highest_heavy_atom_Å": 3.4, "bonded_neighbours_Å": {"Cu90": "H175 1.69, 9 Cu at 2.44 to 2.55", "C171": "H176 1.09, H177 1.09, N170 1.27", "H175": "Cu90 1.69, Cu86 1.73, Cu103 1.73"}, "bader_charges_e": {"Cu90": 0.15, "C171": 0.75, "H175": -0.28}, "work_function_eV": 3.8, "dipole_e_Å": 0.93}], "positions_Å": {"the reaction's top": "Cu86 -5.87 12.52 12.18; Cu90 -5.82 10.07 12.06; Hf149 -8.15 12.57 17.67; C150 -7.64 10.63 19.25; C151 -7.87 10.02 18.00; C152 -9.21 10.28 17.62; C153 -9.81 11.04 18.65; C154 -8.84 11.27 19.65; H155 -6.71 10.62 19.79; H156 -7.14 9.49 17.40; H157 -9.65 9.98 16.68; H158 -10.83 11.41 18.66; H159 -8.99 11.83 20.56; C160 -6.30 14.75 17.98; N161 -6.70 13.55 18.70; C162 -6.00 13.46 19.96; H163 -6.72 14.77 16.97; H164 -5.20 14.81 17.88; H165 -6.64 15.66 18.49; H166 -4.92 13.31 19.82; H167 -6.39 12.64 20.57; H168 -6.11 14.39 20.55; C169 -5.20 11.84 16.66; N170 -6.56 11.96 16.13; C171 -6.80 11.24 15.02; H172 -5.25 11.51 17.70; H173 -4.70 12.81 16.66; H174 -4.61 11.14 16.08; H175 -6.63 11.88 13.70; H176 -7.84 10.98 14.83; H177 -6.09 10.46 14.78; C178 -9.47 14.83 19.32; N179 -9.49 14.14 18.04; C180 -10.80 14.36 17.45; H181 -9.69 15.90 19.20; H182 -8.50 14.73 19.81; H183 -10.24 14.44 20.01; H184 -10.90 13.88 16.48; H185 -11.61 14.00 18.10; H186 -10.99 15.44 17.31"}, "notes_on_the_results": {"doubts": ["Its saddle wasn't followed down to the reactants and the products.", "The search moved inhibitors by up to 2.9 Å across the face, and the energies include that. No barrier to those moves was calculated, so the layer may block more than this shows."]}}, {"sort": "scission of its Hf–NMe₂ bond", "equation": "HfCp(NMe₂)₃ → Hf(C₅H₅)(NMe₂)₂* + NMe₂*"}, {"sort": "an attack at the O that anchors the inhibitor, with a ligand going to the face's Cu", "equation": "[CHO₂]* + HfCp(NMe₂)₃ → NMe₂* + [CHO₂]Hf(C₅H₅)(NMe₂)₂*", "outcome": "DFT converged a saddle.", "doubts": ["Some of these results are doubtful; see the notes after them."], "values": [{"quantity": "energy of the saddle, from the layer and the gas apart", "eV": {"r²SCAN+rVV10": 0.85, "optB88-vdW": 0.31, "rev-vdW-DF2": 0.82}, "agreement": "The slab's 3 methods with dispersion agree on the sign, and span 0.54 eV, or 64% of r²SCAN+rVV10's value."}, {"quantity": "barrier, from the bound precursor to the saddle", "eV": {"r²SCAN+rVV10": 1.8, "optB88-vdW": 1.47, "rev-vdW-DF2": 1.66}, "agreement": "The slab's 3 methods with dispersion span 0.33 eV, or 18% of r²SCAN+rVV10's value."}, {"quantity": "reaction energy with all the products on the surface, from the layer and the gas apart", "eV": {"r²SCAN+rVV10": 0.09, "optB88-vdW": -0.47, "rev-vdW-DF2": 0.01}, "agreement": "The slab's 3 methods with dispersion disagree on the sign, and span 0.56 eV, about a value near zero."}], "states": [{"state": "the reaction's top", "energy_eV": 0.85, "lengths_Å": {"Hf149–O115": 2.09, "Hf149–N161": 3.21, "N161–Cu94": 1.93, "O115–Cu94": 2.63}, "height_of_its_Hf_above_the_undisturbed_layer's_highest_heavy_atom_Å": 3.0, "bonded_neighbours_Å": {"Cu94": "N161 1.93, Cu93 2.48, Cu98 2.60", "O115": "C114 1.25, Hf149 2.09", "Hf149": "N179 2.02, N170 2.05, O115 2.09, C152 2.48, C154 2.49, C153 2.50, C151 2.50, C150 2.50, C180 2.84", "N161": "C162 1.46, C160 1.46, Cu94 1.93"}, "bader_charges_e": {"Cu94": 0.59, "O115": -1.3, "Hf149": 2.4, "N161": -1.06}, "work_function_eV": 3.48, "dipole_e_Å": 1.19}, {"state": "the products on the surface", "energy_eV": 0.09, "lengths_Å": {"Hf149–O115": 2.02, "Hf149–N161": 5.29, "N161–Cu94": 1.85, "O115–Cu94": 5.6}, "height_of_its_Hf_above_the_undisturbed_layer's_highest_heavy_atom_Å": 3.1, "bonded_neighbours_Å": {"Cu94": "N161 1.85, O135 2.02, Cu97 2.44, Cu93 2.45, Cu92 2.80", "O115": "C114 1.29, Hf149 2.02", "Hf149": "O115 2.02, N170 2.02, N179 2.03, C150 2.45, C154 2.46, C153 2.49, C151 2.51, C152 2.54, C171 2.85", "N161": "C160 1.43, C162 1.44, Cu94 1.85"}, "bader_charges_e": {"Cu94": 0.62, "O115": -1.31, "Hf149": 2.4, "N161": -1.02}, "moments_muB": {"cell": 0.7, "Cu94": 0.2, "O115": 0.0, "Hf149": 0.0, "N161": 0.37}, "work_function_eV": 3.24, "dipole_e_Å": 1.39}], "notes_on_the_results": {"doubts": ["Its saddle wasn't followed down to the reactants and the products.", "The search drew one of the face's own Cu atoms 2.0 Å up, and the energies include that. No barrier to that was calculated.", "The search drew one of the face's own Cu atoms 2.0 Å up in the products, and the energies include that. No barrier to that was calculated."]}}], "not_searched": ["The clean face's reaction HfCp(NMe₂)₃ → Hf(NMe₂)₃* + C₅H₅* wasn't searched here."], "rates": {"celsius": [150, 250, 350], "gas_pressure_Pa": 10, "log10_collisions_with_a_site_per_second": [4.1, 4.1, 4.0], "the_whole_molecule": {"vibrations": "estimated", "entropy_of_adsorption_J_per_mol_K_at_250_C_and_1_bar": -215, "desorption": {"log10_prefactor_per_second_at_250_C": 19.1, "arrhenius_activation_energy_eV_at_250_C": {"r²SCAN+rVV10": 0.83, "rev-vdW-DF2": 0.73, "optB88-vdW": 1.04}, "log10_rate_constant_per_second": {"r²SCAN+rVV10": [9.2, 11.1, 12.4], "rev-vdW-DF2": [10.4, 12.1, "at once"], "optB88-vdW": [6.7, 9.1, 10.7], "spread": [3.7, 3.0, null]}}, "log10_share_of_sites_taken_if_it_did_not_react": {"r²SCAN+rVV10": [-5.1, -7.0, -8.3], "rev-vdW-DF2": [-6.3, -8.0, -9.2], "optB88-vdW": [-2.6, -5.0, -6.7], "spread": [3.7, 3.0, 2.5]}}, "reactions": [{"equation": "HfCp(NMe₂)₃ → C₁₁H₂₂HfN₃* + H*, by C–H scission", "note": "By r²SCAN+rVV10 at 150 °C its H could return within a second, so its rate holds only if that H is carried off.", "vibrations": "estimated", "over_its_transition_state_from_the_bound_molecule": {"log10_prefactor_per_second_at_250_C": 11.7, "arrhenius_activation_energy_eV_at_250_C": {"r²SCAN+rVV10": 0.56, "rev-vdW-DF2": 0.61, "optB88-vdW": 0.6}, "log10_rate_constant_per_second": {"r²SCAN+rVV10": [5.0, 6.3, 7.2], "rev-vdW-DF2": [4.5, 5.9, 6.8], "optB88-vdW": [4.6, 6.0, 6.9], "spread": [0.5, 0.4, 0.4]}}, "log10_reverse_rate_constant_per_second": {"r²SCAN+rVV10": [4.0, 5.6, 6.7], "rev-vdW-DF2": [3.6, 5.3, 6.4], "optB88-vdW": [3.5, 5.2, 6.4], "spread": [0.5, 0.4, 0.3]}, "log10_chance_that_a_colliding_molecule_reacts_before_it_leaves": {"r²SCAN+rVV10": [-4.2, -4.8, -5.2], "rev-vdW-DF2": [-5.9, -6.2, -6.4], "optB88-vdW": [-2.1, -3.1, -3.8], "spread": [3.8, 3.1, 2.6]}, "log10_rate_per_site_per_second_if_it_were_the_only_reaction": {"r²SCAN+rVV10": [0.0, -0.7, -1.2], "rev-vdW-DF2": [-1.8, -2.1, -2.3], "optB88-vdW": [2.0, 0.9, 0.2], "spread": [3.8, 3.0, 2.5]}}, {"equation": "HfCp(NMe₂)₃ → Hf(C₅H₅)(NMe₂)₂* + NMe₂*"}, {"equation": "[CHO₂]* + HfCp(NMe₂)₃ → NMe₂* + [CHO₂]Hf(C₅H₅)(NMe₂)₂*, where the inhibitor's group is in square brackets", "note": "By r²SCAN+rVV10 at 150 °C its product mostly falls back, so its rate rests on the assumed further step, and would be higher if that is quicker.", "vibrations": "estimated", "over_its_transition_state_from_the_bound_molecule": {"log10_prefactor_per_second_at_250_C": 11.5, "log10_rate_constant_per_second": {"r²SCAN+rVV10": [-9.6, -5.6, -2.8], "rev-vdW-DF2": [-8.0, -4.3, -1.7], "optB88-vdW": [-5.6, -2.4, -0.1], "spread": [4.0, 3.2, 2.7]}}, "log10_rate_per_site_per_second_if_it_were_the_only_reaction": {"r²SCAN+rVV10": [-16.7, -16.4, -16.3], "rev-vdW-DF2": [-15.8, -15.7, -15.6], "optB88-vdW": [-10.0, -11.0, -11.7], "spread": [6.7, 5.4, 4.6]}}]}}, "on_the_layer_with_one_molecule_missing": {"the_layer_alone": {"room_above_the_roomiest_site_Å": 3.0, "work_function_eV": 3.98, "dipole_e_Å": 0.77}, "binding": {"doubts": ["Some of these results are doubtful; see the notes after them."], "value": {"quantity": "adsorption energy of the whole precursor, which is negative where it binds", "eV": {"r²SCAN+rVV10": -0.97, "optB88-vdW": -1.16, "rev-vdW-DF2": -0.8}, "agreement": "The slab's 3 methods with dispersion agree on the sign, and span 0.36 eV, or 37% of r²SCAN+rVV10's value."}, "held_by": "bonding of its Hf to an inhibitor's O", "shortest_distances_Å": {"its Hf to an inhibitor's O": 2.35}, "height_of_its_Hf_above_the_undisturbed_layer's_highest_heavy_atom_Å": 2.7, "bader_charge_of_the_bound_molecule_e": 0.26, "notes_on_the_results": {"doubts": ["The search moved inhibitors by up to 2.1 Å across the face, and the energies include that. No barrier to those moves was calculated, so the layer may block more than this shows."]}}, "reactions": [{"sort": "scission of one of its C–H bonds", "equation": "HfCp(NMe₂)₃ → C₁₁H₂₂HfN₃* + H*, by C–H scission", "outcome": "DFT converged a saddle, which in the learned potential leads from the whole precursor to the products. On the way in between the inhibitors, the potential found no hump that lay above both its own top of the reaction and a level 1.1 eV under the gas.", "values": [{"quantity": "energy of the saddle, from the layer and the gas apart", "eV": {"r²SCAN+rVV10": -0.59, "optB88-vdW": -0.8, "rev-vdW-DF2": -0.47}, "agreement": "The slab's 3 methods with dispersion agree on the sign, and span 0.33 eV, or 56% of r²SCAN+rVV10's value."}, {"quantity": "barrier, from the bound precursor to the saddle", "eV": {"r²SCAN+rVV10": 0.38, "optB88-vdW": 0.35, "rev-vdW-DF2": 0.33}, "agreement": "The slab's 3 methods with dispersion span 0.05 eV, or 13% of r²SCAN+rVV10's value."}, {"quantity": "that top less the same reaction's on the clean face, each from its own reactants apart, in its own cell and at its own best site, which needn't be the same one", "eV": {"r²SCAN+rVV10": 0.05, "optB88-vdW": -0.27, "rev-vdW-DF2": -0.12}, "agreement": "The slab's 3 methods with dispersion disagree on the sign, and span 0.32 eV, about a value near zero."}, {"quantity": "reaction energy with all the products on the surface, from the layer and the gas apart", "eV": {"r²SCAN+rVV10": -1.08, "optB88-vdW": -1.31, "rev-vdW-DF2": -0.97}, "agreement": "The slab's 3 methods with dispersion agree on the sign, and span 0.34 eV, or 31% of r²SCAN+rVV10's value."}], "states": [{"state": "the reaction's top", "energy_eV": -0.59, "lengths_Å": {"C167–H171": 1.47, "H171–Cu97": 1.97, "C167–Cu97": 3.23}, "height_of_its_Hf_above_the_undisturbed_layer's_highest_heavy_atom_Å": 2.6, "bonded_neighbours_Å": {"Cu97": "9 Cu at 2.44 to 2.55", "C167": "H172 1.08, H173 1.09, N166 1.34", "H171": "Cu98 1.78"}, "bader_charges_e": {"Cu97": 0.08, "C167": 0.5, "H171": -0.14}, "work_function_eV": 3.96, "dipole_e_Å": 0.8}, {"state": "the products on the surface", "energy_eV": -1.08, "lengths_Å": {"C167–H171": 2.41, "H171–Cu97": 1.71, "C167–Cu97": 3.51}, "height_of_its_Hf_above_the_undisturbed_layer's_highest_heavy_atom_Å": 2.9, "bonded_neighbours_Å": {"Cu97": "H171 1.71, 9 Cu at 2.46 to 2.55", "C167": "H172 1.08, H173 1.09, N166 1.27", "H171": "Cu98 1.69, Cu97 1.71, Cu102 1.72"}, "bader_charges_e": {"Cu97": 0.11, "C167": 0.75, "H171": -0.29}, "work_function_eV": 3.55, "dipole_e_Å": 1.13}]}, {"sort": "scission of its Hf–NMe₂ bond", "equation": "HfCp(NMe₂)₃ → Hf(C₅H₅)(NMe₂)₂* + NMe₂*", "outcome": "DFT converged a saddle, which in the learned potential leads from the whole precursor to the products.", "doubts": ["Some of these results are doubtful; see the notes after them."], "values": [{"quantity": "energy of the saddle, from the layer and the gas apart", "eV": {"r²SCAN+rVV10": -0.44, "optB88-vdW": -0.9, "rev-vdW-DF2": -0.41}, "agreement": "The slab's 3 methods with dispersion agree on the sign, and span 0.49 eV, or 111% of r²SCAN+rVV10's value."}, {"quantity": "barrier, from the bound precursor to the saddle", "eV": {"r²SCAN+rVV10": 0.52, "optB88-vdW": 0.26, "rev-vdW-DF2": 0.39}, "agreement": "The slab's 3 methods with dispersion span 0.26 eV, or 50% of r²SCAN+rVV10's value."}, {"quantity": "that top less the same reaction's on the clean face, each from its own reactants apart, in its own cell and at its own best site, which needn't be the same one", "eV": {"r²SCAN+rVV10": 0.33, "optB88-vdW": -0.5, "rev-vdW-DF2": -0.22}, "agreement": "The slab's 3 methods with dispersion disagree on the sign, and span 0.83 eV, or 252% of r²SCAN+rVV10's value."}, {"quantity": "reaction energy with all the products on the surface, from the layer and the gas apart", "eV": {"r²SCAN+rVV10": -1.59, "optB88-vdW": -1.78, "rev-vdW-DF2": -1.45}, "agreement": "The slab's 3 methods with dispersion agree on the sign, and span 0.33 eV, or 21% of r²SCAN+rVV10's value."}], "states": [{"state": "the reaction's top", "energy_eV": -0.44, "lengths_Å": {"Hf145–N166": 3.75, "Hf145–Cu92": 3.86, "N166–Cu97": 2.57}, "height_of_its_Hf_above_the_undisturbed_layer's_highest_heavy_atom_Å": 2.6, "bonded_neighbours_Å": {"Cu92": "N166 1.84, O133 1.96, Cu93 2.50, Cu97 2.51", "Cu97": "9 Cu at 2.41 to 2.57", "Hf145": "N175 2.05, N157 2.06, O119 2.20, O135 2.24, C146 2.52, C147 2.53, C150 2.53, C148 2.54, C149 2.55", "N166": "C165 1.44, C167 1.44, Cu92 1.84"}, "bader_charges_e": {"Cu92": 0.64, "Cu97": 0.08, "Hf145": 2.44, "N166": -1.12}, "work_function_eV": 3.87, "dipole_e_Å": 0.87}, {"state": "the products on the surface", "energy_eV": -1.59, "lengths_Å": {"Hf145–N166": 5.78, "Hf145–Cu92": 6.56, "N166–Cu97": 1.99}, "height_of_its_Hf_above_the_undisturbed_layer's_highest_heavy_atom_Å": 2.9, "bonded_neighbours_Å": {"Cu92": "9 Cu at 2.42 to 2.53", "Cu97": "N166 1.99, 9 Cu at 2.48 to 2.57", "Hf145": "N175 2.05, N157 2.07, O119 2.20, O135 2.21, C150 2.48, C149 2.50, C146 2.53, C148 2.53, C147 2.56", "N166": "C167 1.46, C165 1.46, Cu97 1.99, Cu93 2.00"}, "bader_charges_e": {"Cu92": 0.07, "Cu97": 0.23, "Hf145": 2.44, "N166": -1.1}, "work_function_eV": 3.89, "dipole_e_Å": 0.85}], "notes_on_the_results": {"doubts": ["The search moved inhibitors by up to 3.3 Å across the face, and the energies include that. No barrier to those moves was calculated, so the layer may block more than this shows."]}}, {"sort": "an attack at the O that anchors the inhibitor, with a ligand going to the face's Cu", "equation": "[CHO₂]* + HfCp(NMe₂)₃ → NMe₂* + [CHO₂]Hf(C₅H₅)(NMe₂)₂*", "outcome": "DFT converged a saddle. On the way in between the inhibitors, the potential found no hump that lay above both its own top of the reaction and a level 1.1 eV under the gas.", "doubts": ["Some of these results are doubtful; see the notes after them."], "values": [{"quantity": "energy of the saddle, from the layer and the gas apart", "eV": {"r²SCAN+rVV10": -0.55, "optB88-vdW": -0.64, "rev-vdW-DF2": -0.29}, "agreement": "The slab's 3 methods with dispersion agree on the sign, and span 0.35 eV, or 64% of r²SCAN+rVV10's value."}, {"quantity": "barrier, from the bound precursor to the saddle", "eV": {"r²SCAN+rVV10": 0.42, "optB88-vdW": 0.52, "rev-vdW-DF2": 0.51}, "agreement": "The slab's 3 methods with dispersion span 0.10 eV, or 24% of r²SCAN+rVV10's value."}, {"quantity": "reaction energy with all the products on the surface, from the layer and the gas apart", "eV": {"r²SCAN+rVV10": -1.35, "optB88-vdW": -1.47, "rev-vdW-DF2": -1.15}, "agreement": "The slab's 3 methods with dispersion agree on the sign, and span 0.32 eV, or 24% of r²SCAN+rVV10's value."}], "states": [{"state": "the reaction's top", "energy_eV": -0.55, "lengths_Å": {"Hf145–O127": 2.06, "Hf145–N157": 3.33, "N157–Cu98": 1.98}, "height_of_its_Hf_above_the_undisturbed_layer's_highest_heavy_atom_Å": 2.4, "bonded_neighbours_Å": {"Cu98": "N157 1.98, 9 Cu at 2.50 to 2.66", "O127": "C126 1.26, Hf145 2.06", "Hf145": "N166 2.03, N175 2.06, O127 2.06, C149 2.47, C150 2.48, C148 2.50, C146 2.53, C147 2.55", "N157": "C156 1.44, C158 1.44, Cu98 1.98"}, "bader_charges_e": {"Cu98": 0.22, "O127": -1.29, "Hf145": 2.4, "N157": -1.09}, "work_function_eV": 3.44, "dipole_e_Å": 1.22}, {"state": "the products on the surface", "energy_eV": -1.35, "lengths_Å": {"Hf145–O127": 2.05, "Hf145–N157": 6.05, "N157–Cu98": 1.98}, "height_of_its_Hf_above_the_undisturbed_layer's_highest_heavy_atom_Å": 3.1, "bonded_neighbours_Å": {"Cu98": "N157 1.98, 9 Cu at 2.47 to 2.55", "O127": "C126 1.28, Hf145 2.05", "Hf145": "N166 2.00, N175 2.02, O127 2.05, C150 2.46, C146 2.49, C149 2.49, C147 2.55, C148 2.56, C165 2.76", "N157": "C158 1.46, C156 1.46, Cu98 1.98, Cu97 2.03"}, "bader_charges_e": {"Cu98": 0.19, "O127": -1.29, "Hf145": 2.38, "N157": -1.1}, "work_function_eV": 3.11, "dipole_e_Å": 1.49}], "notes_on_the_results": {"doubts": ["Its saddle wasn't followed down to the reactants and the products."]}}], "not_searched": ["The clean face's reaction HfCp(NMe₂)₃ → Hf(NMe₂)₃* + C₅H₅* wasn't searched here."], "rates": {"celsius": [150, 250, 350], "gas_pressure_Pa": 10, "log10_collisions_with_a_site_per_second": [4.1, 4.1, 4.0], "the_whole_molecule": {"vibrations": "estimated", "entropy_of_adsorption_J_per_mol_K_at_250_C_and_1_bar": -241, "desorption": {"log10_prefactor_per_second_at_250_C": 20.4, "arrhenius_activation_energy_eV_at_250_C": {"r²SCAN+rVV10": 0.92, "optB88-vdW": 1.11}, "log10_rate_constant_per_second": {"r²SCAN+rVV10": [9.4, 11.6, 13.0], "rev-vdW-DF2": [11.4, "at once", "at once"], "optB88-vdW": [7.2, 9.7, 11.4], "spread": [4.2, null, null]}}, "log10_share_of_sites_taken_if_it_did_not_react": {"r²SCAN+rVV10": [-5.3, -7.5, -8.9], "rev-vdW-DF2": [-7.3, -9.1, -10.3], "optB88-vdW": [-3.1, -5.7, -7.4], "spread": [4.2, 3.4, 2.9]}}, "reactions": [{"equation": "HfCp(NMe₂)₃ → C₁₁H₂₂HfN₃* + H*, by C–H scission", "note": "By r²SCAN+rVV10 at 150 °C its H could return within a second, so its rate holds only if that H is carried off.", "vibrations": "estimated", "over_its_transition_state_from_the_bound_molecule": {"log10_prefactor_per_second_at_250_C": 12.6, "arrhenius_activation_energy_eV_at_250_C": {"r²SCAN+rVV10": 0.33, "rev-vdW-DF2": 0.29, "optB88-vdW": 0.31}, "log10_rate_constant_per_second": {"r²SCAN+rVV10": [8.7, 9.5, 10.0], "rev-vdW-DF2": [9.2, 9.9, 10.3], "optB88-vdW": [9.0, 9.7, 10.2], "spread": [0.5, 0.4, 0.3]}}, "log10_reverse_rate_constant_per_second": {"r²SCAN+rVV10": [6.2, 7.4, 8.2], "rev-vdW-DF2": [6.0, 7.2, 8.1], "optB88-vdW": [6.0, 7.2, 8.0], "spread": [0.2, 0.2, 0.2]}, "log10_chance_that_a_colliding_molecule_reacts_before_it_leaves": {"r²SCAN+rVV10": [-0.8, -2.1, -3.0], "rev-vdW-DF2": [-2.2, -3.3, -4.0], "optB88-vdW": [0.0, -0.3, -1.3], "spread": [2.2, 3.0, 2.7]}, "log10_rate_per_site_per_second_if_it_were_the_only_reaction": {"r²SCAN+rVV10": [3.3, 2.0, 1.1], "rev-vdW-DF2": [1.9, 0.8, 0.1], "optB88-vdW": [4.1, 3.8, 2.8], "spread": [2.2, 3.0, 2.7]}}, {"equation": "HfCp(NMe₂)₃ → Hf(C₅H₅)(NMe₂)₂* + NMe₂*", "note": "By r²SCAN+rVV10 at 250 °C its product mostly falls back, so its rate rests on the assumed further step, and would be higher if that is quicker, as when its parts move apart on the metal or one of them desorbs.", "vibrations": "estimated", "over_its_transition_state_from_the_bound_molecule": {"log10_prefactor_per_second_at_250_C": 11.9, "log10_rate_constant_per_second": {"r²SCAN+rVV10": [5.3, 6.6, 7.4], "rev-vdW-DF2": [7.0, 7.9, 8.5], "optB88-vdW": [8.5, 9.1, 9.6], "spread": [3.2, 2.5, 2.2]}}, "log10_rate_per_site_per_second_if_it_were_the_only_reaction": {"r²SCAN+rVV10": [0.0, -1.6, -4.0], "rev-vdW-DF2": [-0.4, -3.0, -5.2], "optB88-vdW": [3.9, 0.3, -2.5], "spread": [4.3, 3.3, 2.7]}}, {"equation": "[CHO₂]* + HfCp(NMe₂)₃ → NMe₂* + [CHO₂]Hf(C₅H₅)(NMe₂)₂*, where the inhibitor's group is in square brackets", "note": "By r²SCAN+rVV10 at 150 °C its product mostly falls back, so its rate rests on the assumed further step, and would be higher if that is quicker.", "vibrations": "estimated", "over_its_transition_state_from_the_bound_molecule": {"log10_prefactor_per_second_at_250_C": 12.6, "log10_rate_constant_per_second": {"r²SCAN+rVV10": [7.1, 8.1, 8.9], "rev-vdW-DF2": [6.1, 7.3, 8.2], "optB88-vdW": [6.0, 7.2, 8.1], "spread": [1.1, 0.9, 0.8]}}, "log10_rate_per_site_per_second_if_it_were_the_only_reaction": {"r²SCAN+rVV10": [0.3, -2.8, -4.8], "rev-vdW-DF2": [-2.1, -4.7, -6.4], "optB88-vdW": [1.7, -1.6, -3.9], "spread": [3.8, 3.1, 2.5]}}]}}, "run_times": ["annealing of the layer with the learned potential PET-MAD and D3(BJ), 2 runs (144 to 148 atoms): 318 to 647 s each on 16 vCPUs (AMD EPYC).", "search for the precursor's poses on the layer with the learned potential PET-MAD and D3(BJ), 2 runs (182 to 186 atoms): 1,079 to 1,311 s each on 16 vCPUs (AMD EPYC).", "search for the precursor's reaction in the layer with the learned potential PET-MAD and D3(BJ), 8 runs (182 to 186 atoms): 3,245 to 5,157 s each on 16 vCPUs (AMD EPYC, Intel Xeon).", "r²SCAN+rVV10 relaxation of a molecule in the DFT code, with the learned potential PET-MAD choosing the steps (38 atoms): 79 s on 16 vCPUs (AMD EPYC).", "r²SCAN+rVV10 single point of a molecule in the DFT code, with a search for lower electronic states (38 atoms): 49 s on 16 vCPUs (AMD EPYC).", "r²SCAN+rVV10 relaxation, with the learned potential PET-MAD choosing the steps, 22 runs (144 to 186 atoms): 166 to 2,434 s each on 16 vCPUs (AMD EPYC, Intel Xeon).", "anneals by molecular dynamics, and relaxations with a learned potential, and not DFT, 12 runs (182 to 186 atoms): 137 to 297 s each on one shared H100.", "r²SCAN+rVV10 single point, with a search for lower electronic states, 8 runs (144 to 186 atoms): 949 to 3,856 s each on 16 vCPUs (AMD EPYC, Intel Xeon).", "r²SCAN+rVV10 search for a saddle in the DFT code, with the learned potential PET-MAD choosing the steps, 9 runs (182 to 186 atoms): 534 to 1,331 s each on 16 vCPUs (AMD EPYC, Intel Xeon).", "a run of the DFT code that needed more memory, 29 runs (182 to 186 atoms): 322 to 5,542 s each on 16 vCPUs (AMD EPYC, Intel Xeon).", "r²SCAN+rVV10 single point, with a search for lower electronic states, 8 runs (182 to 186 atoms): 802 to 2,005 s each on 32 vCPUs (AMD EPYC, Intel Xeon).", "r²SCAN+rVV10 held relaxation, with the learned potential PET-MAD choosing the steps (186 atoms): 1,946 s on 16 vCPUs (Intel Xeon).", "r²SCAN+rVV10 relaxation, with the learned potential PET-MAD choosing the steps (186 atoms): 694 s on 32 vCPUs (AMD EPYC).", "rev-vdW-DF2 single point, with a search for lower electronic states, 2 runs (144 to 148 atoms): 566 to 3,997 s each on 16 vCPUs (AMD EPYC, Intel Xeon).", "optB88-vdW single point, with a search for lower electronic states, 4 runs (144 to 186 atoms): 616 to 1,403 s each on 16 vCPUs (AMD EPYC).", "rev-vdW-DF2 single point of a molecule in the DFT code, with a search for lower electronic states (38 atoms): 27 s on 16 vCPUs (AMD EPYC).", "optB88-vdW single point of a molecule in the DFT code, with a search for lower electronic states (38 atoms): 33 s on 16 vCPUs (AMD EPYC).", "rev-vdW-DF2 single point, with a search for lower electronic states, 13 runs (182 to 186 atoms): 482 to 2,370 s each on 32 vCPUs (AMD EPYC, Intel Xeon).", "optB88-vdW single point, with a search for lower electronic states, 11 runs (182 to 186 atoms): 494 to 1,671 s each on 32 vCPUs (AMD EPYC, Intel Xeon)."]}